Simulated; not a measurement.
{"formula": "Ni5GeSb", "space_group": "P4/mmm", "property": "Bader charges", "method": {"name": "r²SCAN, with Bader's analysis of the density", "program": "our DFT code", "known_error": "In our tests on over 100 crystals, our DFT code's and VASP's mean charges of an element differed by 0.01 e in the median, and by about 0.3 e at most, in perchlorates, where our DFT code's match a calculation with all the electrons."}, "notes": ["A Bader charge is not an oxidation state: in a salt it's usually smaller, and in an alloy it also counts how the atoms share the space.", "Our own script averages the atoms' charges, and gives any maximum of the density on a bond between two like atoms of a non-metal or metalloid to those atoms.", "Electrons between the atoms, as in an electride, count as an atom's unless the density has a maximum there.", "The values leave out spin–orbit coupling."], "structure": {"cell": {"a": 3.744, "c": 6.376}, "sites": [["Ni", "1a", 0, 0, 0], ["Ni", "4i", 0, 0.5, 0.2807], ["Ge", "1b", 0, 0, 0.5], ["Sb", "1c", 0.5, 0.5, 0]], "relaxed_in": "r²SCAN", "starting_structure": "a calculated one from the Alexandria database"}, "values": {"mean_charges_e": {"Ni": -0.07, "Ge": 0.07, "Sb": 0.28}, "mean_basin_volumes_Å3": {"Ni": 11.9, "Ge": 13.6, "Sb": 16.5}}, "ground_state": {"method": "r²SCAN", "program": "our DFT code", "energy_above_hull_meV_per_atom": 63, "magnetic_order": "none"}, "run_times": {"this_property": ["Our DFT code, r²SCAN single point with Bader charges (7 atoms, 968 k-points): 24 s on 4 vCPUs (Intel Xeon)."]}}